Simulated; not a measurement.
{"formula": "RbTlWCl6", "space_group": "P-31c", "property": "orbital make-up of the electronic states", "method": {"name": "r²SCAN+U+rVV10 (U = 3 eV on W), with Löwdin's projections of the states", "program": "our DFT code", "known_error": "In our tests on eleven compounds of Cr to Ni, VASP's U, which acts on other orbitals than our DFT code's, gave the d states 1 to 9 points more of the valence edge, in one made the lowest empty state another band's, and moved the d states' centre up by up to 0.4 eV and the anion's p down by up to 0.6 in the five where those were compared, while another choice of orbitals often changes a share by 10 to 60% of itself."}, "notes": ["Our DFT code projects the states on free atoms' orbitals, made orthogonal by Löwdin's method, and our own script averages over energy, so counts and shares are approximate.", "A shell's centre is the mean energy of the middle 80% of its filled states, over all its element's atoms, and its marks are the means around their 10% and 90% points. Its count includes its share of the bonds, so a formally empty shell has one too.", "Energies are from the valence-band top, and states are counted down to −17 eV. A shell may have gaps between its marks, so its centre is a mean and needn't be a level. Weight in a distant band can pull a mark far out, and the centre too.", "The U lowers the filled states of the shell that it acts on and raises the empty ones, so these figures depend on its size.", "The shares of the highest filled and the lowest empty state are means over any states that are degenerate with them. Those within 0.3 eV can differ, since a flatter band nearby can outweigh that state.", "The rest of the states lies in shells that aren't named, such as most elements' outer s, or in no orbital, as between the atoms. Most metals' empty p shells aren't projected on, so their neighbours' counts and shares take in part of that weight.", "These states are calculated without spin–orbit coupling, which would split Rb 4p, Tl 6p and W 5d.", "The remaining notes are on the crystal's structure and ground state.", "The magnetic orders were compared without spin–orbit coupling, which is strong on W, and can change which is lowest.", "r²SCAN+U+rVV10 can choose the wrong magnetic order, or give one to a crystal that really has none."], "caution": "The crystal's structure or ground state is in some doubt; see the notes after the results.", "structure": {"cell": {"a": 7.721, "c": 10.814}, "sites": [["Rb", "2c", "1/3", "2/3", 0.25], ["Tl", "2b", 0, 0, 0], ["W", "2d", "2/3", "1/3", 0.25], ["Cl", "12i", 0.0818, 0.4103, 0.622]], "relaxed_in": "r²SCAN+U+rVV10 (U = 3 eV on W)", "starting_structure": "a calculated one from the Alexandria database"}, "values": {"filled_shells": {"Rb 4p": {"electrons_per_atom": 6.0, "centre_eV": -9.57, "lower_mark_eV": -9.6, "upper_mark_eV": -9.5}, "Tl 6s": {"electrons_per_atom": 2.0, "centre_eV": -3.63, "lower_mark_eV": -5.3, "upper_mark_eV": -1.1}, "Tl 6p": {"electrons_per_atom": 0.7, "centre_eV": null, "lower_mark_eV": null, "upper_mark_eV": -1.4}, "W 5d": {"electrons_per_atom": 4.2, "centre_eV": null, "lower_mark_eV": null, "upper_mark_eV": -0.2}, "Cl 3p": {"electrons_per_atom": 5.5, "centre_eV": -2.54, "lower_mark_eV": -4.5, "upper_mark_eV": -1.2}}, "shares_within_0.3_eV_of_the_valence_band_top_percent": {"Cl 3p": 52, "W 5d": 42, "Tl 6s": 2, "Tl 6p": 2, "the rest": 2}, "shares_within_0.3_eV_of_the_conduction_band_bottom_percent": {"W 5d": 73, "Cl 3p": 22, "Tl 6p": 1, "the rest": 3}, "shares_of_the_highest_filled_state_percent": {"Cl 3p": 54, "W 5d": 38, "Tl 6s": 6, "Tl 6p": 2, "the rest": 1}, "shares_of_the_lowest_empty_state_percent": {"W 5d": 72, "Cl 3p": 18, "Tl 6p": 5, "the rest": 5}}, "ground_state": {"method": "r²SCAN+U+rVV10", "program": "our DFT code", "energy_above_hull_meV_per_atom": 97, "magnetic_order": "antiferromagnetic", "kind_of_order_is_decided_in_this_method": false}, "notes_on_the_results": {"notes": ["Part of Tl 6p lies far down, among the s bands, which pull its lower mark down to −14.9 eV, and can pull its centre too, which comes out at −5.53 eV, so neither is given as a value.", "Part of W 5d lies far down, among the s bands, which pull its lower mark down to −8.6 eV, and can pull its centre too, which comes out at −3.47 eV, so neither is given as a value.", "The highest energy at which Rb 4p holds most of the states is −9.53 eV, and the next band begins 3.85 eV above that.", "The remaining notes are on the crystal's structure and ground state.", "The magnetic order is undecided, since the lowest states are too close to rank with confidence. The spins lie 7.0 Å or more apart and hardly couple, so they would be paramagnetic at all but the lowest temperatures.", "The gap depends on the order: in r²SCAN+U+rVV10 and on the same k-points, another state, with a net moment of 2.0 μB per formula unit, has a gap that is 0.26 eV narrower.", "The electrons with a U may settle in several states, and this is the lowest that a search found in this cell.", "The gap in r²SCAN+U+rVV10 may be too narrow, but a U on Mo or W can also open a gap in a crystal that is really a metal."]}, "run_times": {"this_property": ["Our DFT code, r²SCAN+U+rVV10 single point with density of states (18 atoms, 48 k-points, 405-point k-mesh for the density of states, spin-polarised): 3.1 min on 16 vCPUs (Intel Xeon)."]}}